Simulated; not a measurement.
{"formula": "InP", "space_group": "F-43m", "property": "sound speeds, the Debye temperature, and rough estimates of the thermal conductivity", "method": {"name": "Christoffel's equation for sound, starting from the crystal as relaxed in RPBE", "program": "dft", "run_in": "RPBE", "by_quantity": ["Debye temperature, longitudinal speed of sound, transverse speed of sound: RPBE, from the elastic constants"], "in_general": "The elastic constants, from strained cells in the ground state's own method, give the speeds and the Debye temperature. Cahill's model gives the conductivity of a glass, and Slack's formula a rough one for the crystal, with no scattering calculated and the anharmonicity guessed from Poisson's ratio. In our test on 51 measured crystals, with r²SCAN's elastic constants, Slack's was typically off by a factor of 2.6, either way. The ground state's own program gives the stresses. Our own scripts fit the elastic constants to them, and apply the published formulas."}, "structure": {"cell": {"a": 6.017}, "sites": [["In", "4a", 0, 0, 0], ["P", "4c", 0.25, 0.25, 0.25]], "relaxed_in": "RPBE", "starting_structure": "a measured one from the Crystallography Open Database"}, "values": {"longitudinal_sound_speed_of_a_polycrystal_in_km/s": 4.62, "shear_sound_speed_of_a_polycrystal_in_km/s": 2.62, "Debye_mean_of_the_sound_speeds_in_km/s": 2.89, "highest_sound_speed_in_any_direction_in_km/s": 4.92, "lowest_sound_speed_in_any_direction_in_km/s": 2.14, "acoustic_impedance_of_a_polycrystal_in_MRayl": 20.6, "Debye_temperature_from_the_elastic_constants_in_K": 286, "least_lattice_thermal_conductivity_at_300_K_by_Cahill's_model_in_W/(m_K)": 0.57, "lattice_thermal_conductivity_at_300_K_by_Slack's_formula_in_W/(m_K)": 14.0}, "notes_on_the_results": {"notes": ["Sound, from the elastic constants by the DFT code's RPBE: in a polycrystal 4.62 km/s lengthwise and 2.62 in shear, from a bulk modulus of 54.4 GPa, a shear modulus of 30.6 GPa and a density of 4.45 g/cm³. Its acoustic impedance is 20.6 MRayl.", "The three waves' speeds in km/s are 4.28, 3.00 and 3.00 along a. Over all directions they range from 2.14 to 4.92.", "Debye temperature: 286 K, from a mean speed of 2.89 km/s, which is over the single crystal's directions and weights the slowest waves most.", "Cahill's model gives 0.57 W/(m K) at 300 K for the conductivity that its lattice would have as a glass, which is roughly the least that it could have.", "Slack's formula gives 14 W/(m K) at 300 K, for 2 atoms in the primitive cell and a Grüneisen parameter of 1.57, which is only guessed from Poisson's ratio, 0.26. No scattering of phonons was calculated."]}, "run_times": {"this_calculation": ["RPBE relaxation in a fixed cell for the elastic constants, 2 runs (2 atoms, 19×19×19 k-mesh, 3 steps): 24 to 41 s each on 16 vCPUs (Intel Xeon)."]}}